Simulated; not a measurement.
{"formula": "Ag2CdSiSe3S", "space_group": "Cm", "property": "point defect", "of": {"defect": "Cd vacancy"}, "method": {"name": "DD-RSH-CAM supercell at one k-point, with the atoms held where r²SCAN+rVV10 left them after a search in PBEsol, and corrected for its size", "program": "VASP 6.6.1, with our DFT code for the band gap and the permittivities, and pydefect 0.10.1 for the correction", "known_error": "This sort of defect wasn't checked systematically, but donors' levels deeper than 0.1 eV were 0.4 eV from measured ones on average, and anion vacancies' 0.2 eV."}, "notes": ["Charges from +2 to −2 were calculated, in a supercell of 48 atoms whose images lie 10.8 Å apart. There, at one mean-value k-point, away from Γ, VASP relaxed 30 defect structures with PBEsol, and then, with r²SCAN+rVV10, the best at each charge that the defect held. A relaxation stops, often at its first step in the second functional, once it is predicted to gain under 4 meV more in the first or 8 meV in the second, and that gain is counted. One that runs out of steps may have up to 50 meV left. The size correction (after Kumagai and Oba) uses a static permittivity of 8.9 to 10.6 by axis.", "Only the nearest neighbours are listed, so longer bonds may be left out.", "The remaining notes are on the crystal's structure and ground state.", "r²SCAN+rVV10 puts Cu's and Ag's filled d levels too high, so such a compound's gap is typically 0.6 to 1.1 eV too narrow, and can close."], "caution": "Some of these results are doubtful; see the notes after them.", "values": {"host_band_gap_eV": 1.92, "stable_charges": null, "transition_levels": [{"charges": "0/-2", "above_valence_band_eV": null, "below_conduction_band_eV": null}]}, "structure": {"cell": {"a": 8.05, "b": 8.149, "c": 7.134, "beta": 123.69}, "sites": [["Ag", "4b", 0, 0.2303, 0], ["Cd", "2a", 0.5122, 0, 0.4839], ["Si", "2a", 1.0114, 0, 0.4836], ["Se", "2a", 0.6703, 0, 0.2408], ["Se", "4b", 0.1157, 0.2221, 0.7178], ["S", "2a", 0.1257, 0, 0.2758]], "relaxed_in": "r²SCAN+rVV10", "starting_structure": "a calculated one from the Open Quantum Materials Database"}, "ground_state": {"method": "r²SCAN+rVV10", "program": "our DFT code", "energy_above_hull_meV_per_atom": 43, "magnetic_order": "none"}, "notes_on_the_results": {"notes": ["VASP then ran DD-RSH-CAM on two of the defect's structures and on the perfect cell, with the atoms held. Those are the states that were stable in r²SCAN or might become so, and the hybrid hasn't tested any other charge. The valence-band top is the perfect cell's highest level, moved by r²SCAN's step from its k-point to the true top, and the gap of 1.9 eV is DD-RSH-CAM's by our DFT code. DD-RSH-CAM's share of exact exchange falls from 100% at short range to 15% at long range, which is the inverse of the crystal's electronic permittivity, and is half way between at 0.4 Å.", "As the Fermi level rises through the gap, the defect's charge seems to go from 0 to −2. (0/−2) isn't settled: at a charge of −1, no state was found that holds its hole, but with a calculated band mass of 0.76 free-electron masses that would be bound too tightly for a hydrogen-like model. Whatever that state's energy, the charges 0 and −2 cross 0.61 eV above the valence-band top and 1.30 eV below the conduction-band bottom. The charge of 0 may not be stable at all, since the state at a charge of −1 may lie lower. No positive state was found to be stable in the gap.", "Counting from the valence-band top, the study from r²SCAN+rVV10's energies, in HSE06's gap of 1.5 eV, has (0/−2) unsettled at 0.31 eV.", "At a charge of −2, its nearest S (at first 2.60 Å away) moves about 0.1 Å inwards, and its 3 nearest Se (at first 2.66 Å away) move about 0.3 Å inwards. At a charge of 0, one Se atom nearby moves 1.0 Å towards the site, and then has 1 Se at 2.40 Å, 1 Si at 2.41 Å and 1 Ag at 2.67 Å, while one other Se atom moves 0.9 Å towards the site.", "At a charge of +2 at least one starting structure didn't settle, or rearranged the whole cell, and is left out. At a charge of 0 or above, the vacancy's holes can bond the anions around it in many ways. So further starting structures brought those anions together, or moved one towards the empty site. The most promising new structures, if any, were also relaxed in r²SCAN+rVV10, and count where it finds them clearly lower. A still lower one isn't ruled out."]}, "run_times": {"this_property": ["Our DFT code, r²SCAN DFPT permittivity and Born charges with their ground state (8 atoms, 128 k-points, 432-point k-mesh for the density and further k-points of its own for the field's response): 2.3 min on 16 vCPUs (AMD EPYC).", "Our DFT code, RPA@r²SCAN dielectric matrix at one q-point with its ground state (8 atoms, 4 k-points, 812 empty bands, 150 eV screening cutoff): 22 s on 16 vCPUs (AMD EPYC).", "Our DFT code, DD-RSH-CAM single point (8 atoms, 75 k-points): 84 s on 16 vCPUs (AMD EPYC).", "Our DFT code, DD-RSH-CAM's screened stand-in single point with band energies (8 atoms, 75 k-points, bands at 2 k-points): 2.0 min on 16 vCPUs (AMD EPYC).", "Our DFT code, r²SCAN single point, 2 runs (8 atoms): 14 s (60 k-points) and 16 s (200 k-points) on 4 vCPUs.", "Our DFT code, r²SCAN single point with band energies, 3 runs (8 atoms): from 15 s (128 k-points, bands at 10 k-points) to 46 s (128 k-points, bands at 173 k-points) on 4 vCPUs, summing to 81 s.", "Our DFT code, HSE06 single point with band energies (8 atoms, 75 k-points, bands at 2 k-points): 1.7 min on 16 vCPUs (AMD EPYC).", "Our DFT code, r²SCAN DFPT Γ-point phonons, permittivity and Born charges with their ground state (8 atoms, 128 k-points, 432-point k-mesh for the density and further k-points of its own for the field's response): 2.0 min on 16 vCPUs (AMD EPYC).", "pydefect, finite-size charge corrections, 23 runs: 2 to 4 s each on 4 vCPUs (AMD EPYC), summing to 62 s.", "Its runs, timed or not, include those on the perfect crystal, and the semilocal search for the defect's structures."]}}